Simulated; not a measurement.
{"formula": "BaAu8Bi3", "space_group": "P3m1", "property": "relaxed structure and formation energy", "method": {"name": "r²SCAN", "program": "dft", "known_error": "On compounds other than oxides and halides in our tests, it missed measured formation enthalpies by 0.06 eV per atom and volumes by 1.6% on average. Its competing phases and elements may have used any of our builds. Put on one zero, their energies agreed within 0.13 meV per atom in nine of ten, but about one magnetic run in fifty ended in another state."}, "notes": ["The values with spin–orbit coupling rest on a further run, with no atom moved. All the others leave it out. In our tests on four compounds of Pb, formation energies lay 0.12 eV per atom below measured enthalpies on average without the coupling, and 0.03 below with it.", "The hull is built from a list of measured and predicted phases of these elements, in the same method. Most of those were relaxed by a learned potential and then loosely by DFT, which in a few left the potential's cell as it was.", "In our tests the cohesive energies of 22 transition metals missed by 0.4 eV per atom on average, and a compound carries its elements' errors in proportion.", "Without spin–orbit coupling, which lowers free atoms of Tl, Pb, Bi and Po, the cohesive energy is too high.", "The states at the Fermi level are averaged over about 0.1 eV.", "A label such as Au1 counts that element's sites, in the structure's order.", "The formation energy is relative to bcc Ba, fcc Au and rhombohedral Bi.", "Our list of phases has no other structure of this formula, so none was compared."], "values": {"formation_energy_eV_per_atom": -0.178, "energy_above_hull_meV_per_atom": 71, "cohesive_energy_eV_per_atom": 3.2, "band_gap_eV": 0.0, "states_at_fermi_level_per_eV_per_atom": 0.23, "unenhanced_sommerfeld_coefficient_mJ_per_K2_per_mol_of_atoms": 0.55, "density_g_per_cm3": 14.29, "volume_Å3_per_atom": 22.66, "magnetic_order": "none", "formation_energy_with_spin_orbit_eV_per_atom": -0.154, "band_gap_with_spin_orbit_eV": 0.0, "states_at_fermi_level_with_spin_orbit_per_eV_per_atom": 0.3, "dimensions_of_bonding": 3, "is_polar": true, "nearest_neighbours_Å": {"Au–Au": 2.84, "Au–Bi": 3.11, "Ba–Au": 3.36}, "neighbours": {"Ba": "12 Au (9 at 3.36 and 3 at 3.45 Å) and 4 Bi (3 at 3.72 and 1 at 3.90 Å)", "Au1": "6 Au (3 at 2.91 and 3 at 2.93 Å), 3 Ba at 3.36 Å and 3 Bi at 3.48 Å [distorted icosahedron]", "Au2": "6 Au (3 at 2.91 and 3 at 2.92 Å) and 6 Bi (3 at 3.31 and 3 at 3.32 Å) [icosahedron]", "Au3": "6 Au at 2.85 to 2.93 Å, 5 Bi (1 at 3.11, 2 at 3.15 and 2 at 3.57 Å) and 1 Ba at 3.45 Å [icosahedron]", "Au4": "6 Au (2 at 2.84, 2 at 2.88 and 2 at 2.91 Å), 3 Bi (1 at 3.11 and 2 at 3.58 Å) and 2 Ba at 3.36 Å", "Bi1": "12 Au (3 at 3.11, 3 at 3.31 and 6 at 3.58 Å), 3 Bi at 3.34 Å and 1 Ba at 3.90 Å", "Bi2": "9 Au (6 at 3.15 and 3 at 3.48 Å), 1 Bi at 3.46 Å and 3 Ba at 3.72 Å", "Bi3": "12 Au (3 at 3.11, 3 at 3.32 and 6 at 3.57 Å) and 4 Bi (3 at 3.34 and 1 at 3.46 Å)"}, "lowest_mixture_of_other_formulas": [{"formula": "AuBi", "space_group": "P6_3/mmc", "share_of_atoms": 0.5, "formation_energy_eV_per_atom": -0.012, "structure_is_from": "Alexandria"}, {"formula": "BaAu5", "space_group": "P6/mmm", "share_of_atoms": 0.5, "formation_energy_eV_per_atom": -0.486, "structure_is_from": "the Materials Project"}], "energy_above_that_mixture_meV_per_atom": 71}, "structure": {"cell": {"a": 5.727, "c": 9.577}, "sites": [["Ba", "1a", 0, 0, 0], ["Au", "1b", "1/3", "2/3", 0.0652], ["Au", "1b", "1/3", "2/3", 0.5674], ["Au", "3d", 0.166, 0.834, 0.3169], ["Au", "3d", 0.5013, 0.4987, 0.8162], ["Bi", "1a", 0, 0, 0.5926], ["Bi", "1c", "2/3", "1/3", 0.1789], ["Bi", "1c", "2/3", "1/3", 0.5402]], "relaxed_in": "r²SCAN", "before_relaxation": {"source": "a calculated one from the Alexandria database", "space_group": "P3m1", "cell": {"a": 5.778, "c": 9.61}, "sites": [["Ba", "1a", 0, 0, 0], ["Au", "1b", "1/3", "2/3", 0.0642], ["Au", "1b", "1/3", "2/3", 0.567], ["Au", "3d", 0.1656, 0.8344, 0.3175], ["Au", "3d", 0.502, 0.498, 0.8135], ["Bi", "1a", 0, 0, 0.5984], ["Bi", "1c", "2/3", "1/3", 0.1661], ["Bi", "1c", "2/3", "1/3", 0.5277]]}}, "notes_on_the_results": {"notes": ["DFT reaches this structure both by itself and after a learned potential has taken the relaxation's first steps. No distortion of lower symmetry was looked for, except any that an order of spins or orbitals brings, so the crystal may be unstable against one.", "No lower state came from starting with parallel spins."]}, "run_times": {"relaxation_and_ground_state": ["The learned potential PET-MAD, first guess at the structure, which DFT may not use (12 atoms): 14 s on 4 vCPUs (Intel Xeon).", "r²SCAN single point, 5 runs (12 atoms): from 16 s (144 k-points, light settings) to 31 s (144 k-points, spin-polarised, light settings) on 4 vCPUs, summing to 1.9 min.", "r²SCAN single point (12 atoms, 450 k-points): 11 s on 16 vCPUs (AMD EPYC).", "r²SCAN relaxation (12 atoms, 196 k-points, 5 steps): 13 s on 16 vCPUs (AMD EPYC).", "r²SCAN relaxation (12 atoms, 75 k-points, 4 steps): 12 s on 4 vCPUs (AMD EPYC).", "r²SCAN single point with band energies (12 atoms, 196 k-points, bands at 117 k-points): 28 s on 16 vCPUs (AMD EPYC).", "r²SCAN single point with density of states (12 atoms, 75 k-points, 600-point k-mesh for the density of states): 14 s on 16 vCPUs (AMD EPYC).", "r²SCAN+SOC single point with density of states (12 atoms, 75 k-points, 600-point k-mesh for the density of states): 36 s on 16 vCPUs (AMD EPYC).", "Together these used 36 vCPU-minutes."]}}